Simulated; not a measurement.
{"formula": "Na2LaInF8", "space_group": "Pmmm", "property": "effective masses", "method": {"name": "r²SCAN without spin–orbit coupling or phonons, as the bare bands' conductivity masses, averaged over each edge's carriers at 300 K", "program": "The DFT code and BoltzTraP2 26.3.1", "known_error": "We have no test on bands as narrow as its holes', whose masses depend strongly on the functional, and whose real carriers often hop as small polarons, while in our tests the electrons' masses of 12 semiconductors were 8% off HSE06's."}, "notes": ["A carrier's mass is the harmonic mean over directions.", "The distance to the next band is the least at one k-point, among the states within 0.1 eV of the edge.", "Coordinates of k are in the reciprocal axes of the conventional cell.", "The remaining notes are on the crystal's structure and ground state.", "The gap of a halide in r²SCAN is typically 25 to 35% too narrow, by our tests."], "caution": "Some of these results are doubtful; see the notes after them.", "structure": {"cell": {"a": 3.855, "b": 5.492, "c": 7.65}, "sites": [["Na", "2q", 0, 0, 0.271], ["La", "1f", 0.5, 0.5, 0], ["In", "1h", 0.5, 0.5, 0.5], ["F", "2m", 0, 0.2469, 0], ["F", "2n", 0, 0.2801, 0.5], ["F", "4v", 0.5, 0.2662, 0.2709]], "relaxed_in": "r²SCAN", "starting_structure": "a calculated one from the Alexandria database"}, "values": {"electron_mass_mₑ": 0.77, "electron_masses_by_direction_mₑ": {"along a": 0.65, "along b": 0.8, "along c": 0.92}, "electron_density_of_states_mass_mₑ": 0.76, "effective_density_of_conduction_states_at_300_K_per_cm3": 1.7e+19, "conduction_bottom_at": "Γ", "distance_to_the_next_conduction_band_eV": 1.55, "hole_mass_mₑ": 4.2, "hole_masses_by_direction_mₑ": {"along b": 1.9, "along a": 7.2, "along c": 18}, "hole_density_of_states_mass_mₑ": 12, "effective_density_of_valence_states_at_300_K_per_cm3": 1e+21, "valence_top_at": "zone-boundary point k = (0.5, 0, 0)", "distance_to_the_next_valence_band_eV": 0.0}, "ground_state": {"method": "r²SCAN", "program": "dft", "energy_above_hull_meV_per_atom": 44, "magnetic_order": "none"}, "notes_on_the_results": {"notes": ["HSE06 puts the valence top at zone-boundary point k = (0.5, 0, 0.5), so the holes' masses may differ from these."]}, "run_times": {"this_property": ["r²SCAN single point with band energies (12 atoms, 60 k-points, bands at 69 k-points): 14 s on 4 vCPUs (Intel Xeon).", "r²SCAN single point with band energies, 4 runs (12 atoms, 60 k-points): from 11 s to 17 s (both of those: bands at 320 k-points) on 16 vCPUs (Intel Xeon), summing to 57 s.", "BoltzTraP2, band interpolation and Boltzmann transport (12 atoms, 5 bands, 576 irreducible k-points): 10 s on 4 vCPUs (AMD EPYC).", "Together these used 17 vCPU-minutes."]}}